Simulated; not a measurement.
{"formula": "RuPd", "space_group": "P4/nmm", "property": "Bader charges", "method": {"name": "r²SCAN, with Bader's analysis of the density", "program": "our DFT code", "known_error": "In our tests on over 100 crystals, our DFT code's and VASP's mean charges of an element differed by 0.01 e in the median, and by about 0.3 e at most, in perchlorates, where our DFT code's match a calculation with all the electrons."}, "notes": ["A Bader charge is not an oxidation state: in a salt it's usually smaller, and in an alloy it also counts how the atoms share the space.", "Our own script averages the atoms' charges, and gives any maximum of the density on a bond between two like atoms of a non-metal or metalloid to those atoms.", "Electrons between the atoms, as in an electride, count as an atom's unless the density has a maximum there."], "structure": {"origin_choice": 2, "cell": {"a": 2.71, "c": 7.755}, "sites": [["Ru", "2c", 0.25, 0.25, 0.1099], ["Pd", "2c", 0.25, 0.25, 0.6326]], "relaxed_in": "r²SCAN", "starting_structure": "a calculated one from the Alexandria database"}, "values": {"mean_charges_e": {"Ru": 0.14, "Pd": -0.14}, "mean_basin_volumes_Å3": {"Ru": 13.5, "Pd": 14.9}}, "ground_state": {"method": "r²SCAN", "program": "our DFT code", "energy_above_hull_meV_per_atom": 79, "magnetic_order": "none"}, "run_times": {"this_property": ["Our DFT code, r²SCAN single point with Bader charges (4 atoms, 3,468 k-points): 19 s on 4 vCPUs (Intel Xeon)."]}}